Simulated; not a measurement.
{"formula": "CrIrTe", "space_group": "Cmcm", "property": "relaxed structure and formation energy", "method": {"name": "r²SCAN+rVV10", "program": "our DFT code", "known_error": "On layered crystals in our tests, it missed measured formation enthalpies by 0.08 eV per atom and volumes by 1.9% on average. Its competing phases and elements may have used one too. Put on one zero, their energies agreed within 0.13 meV per atom in nine of ten, but about one magnetic run in fifty ended in another state."}, "notes": ["The values with spin–orbit coupling rest on a further run, with no atom moved and the spins started along c. All the others leave it out. In our tests on six compounds, our DFT code and VASP differed by 0.01 eV per atom on average in the coupling's effect on the formation energy.", "The hull is built from a list of measured and predicted phases of these elements, in the same method. Most of those were relaxed by a learned potential and then loosely by DFT, which in a few left the potential's cell as it was.", "In our tests the cohesive energies of 22 transition metals missed by 0.4 eV per atom on average, and a compound carries its elements' errors in proportion.", "The states at the Fermi level are averaged over about 0.1 eV.", "Our list of phases has no other structure of this formula, so none was compared.", "r²SCAN+rVV10 can give a metal moments that are too large, or that the real one lacks, and can choose the wrong order."], "structure": {"cell": {"a": 3.78, "b": 16.824, "c": 3.884}, "sites": [["Cr", "4c", 0, 0.0481, 0.25], ["Ir", "4c", 0, 0.4446, 0.25], ["Te", "4c", 0, 0.6632, 0.25]], "relaxed_in": "r²SCAN+rVV10", "before_relaxation": {"source": "a calculated one from the Open Quantum Materials Database", "space_group": "Cmcm", "cell": {"a": 3.788, "b": 17.597, "c": 3.868}, "sites": [["Cr", "4c", 0, 0.0397, 0.25], ["Ir", "4c", 0, 0.4487, 0.25], ["Te", "4c", 0, 0.6547, 0.25]]}}, "values": {"formation_energy_eV_per_atom": -0.278, "energy_above_hull_meV_per_atom": 84, "cohesive_energy_eV_per_atom": 4.89, "band_gap_eV": 0.0, "states_at_fermi_level_per_eV_per_atom": 0.46, "unenhanced_sommerfeld_coefficient_mJ_per_K2_per_mol_of_atoms": 1.09, "density_g_per_cm3": 10.0, "volume_Å3_per_atom": 20.59, "magnetic_order": "antiferromagnetic", "kind_of_order_is_decided_in_this_method": true, "net_moment_μB_per_formula_unit": 0.0, "formation_energy_with_spin_orbit_eV_per_atom": -0.267, "band_gap_with_spin_orbit_eV": 0.0, "states_at_fermi_level_with_spin_orbit_per_eV_per_atom": 0.47, "dimensions_of_bonding": 2, "is_polar": false, "nearest_neighbours_Å": {"Cr–Cr": 2.53, "Cr–Ir": 2.57, "Ir–Te": 2.66}, "neighbours": {"Cr": "2 Cr at 2.53 Å, 6 Ir (2 at 2.57 and 4 at 2.71 Å) and 2 Te at 2.71 Å", "Ir": "6 Cr (2 at 2.57 and 4 at 2.71 Å), 2 Te at 2.66 Å and 2 Ir at 2.69 Å", "Te": "2 Ir at 2.66 Å and 2 Cr at 2.71 Å"}, "lowest_mixture_of_other_formulas": [{"formula": "Cr3Te4", "space_group": "C2/m", "share_of_atoms": 0.53, "formation_energy_eV_per_atom": -0.456, "structure_is_from": "the Materials Project"}, {"formula": "CrIr3", "space_group": "Pm-3m", "share_of_atoms": 0.424, "formation_energy_eV_per_atom": -0.246, "structure_is_from": "the Materials Project"}, {"formula": "IrTe2", "space_group": "C2/m", "share_of_atoms": 0.045, "formation_energy_eV_per_atom": -0.341, "structure_is_from": "the Materials Project"}], "energy_above_that_mixture_meV_per_atom": 84}, "notes_on_the_results": {"notes": ["DFT reaches this structure both by itself and after a learned potential has taken the relaxation's first steps. No distortion of lower symmetry was looked for, except any that an order of spins or orbitals brings, so the crystal may be unstable against one.", "The strongest bonds, judged by their lengths, form layers, and the shortest contact between those is Te–Te at 3.98 Å.", "The formation energy is relative to antiferromagnetic bcc Cr, fcc Ir and trigonal Te."]}, "run_times": {"relaxation_and_ground_state": ["The learned potential PET-OMat, first guess at the structure, which DFT may not use (6 atoms): 9 s on 4 vCPUs (Intel Xeon).", "Our DFT code, r²SCAN+rVV10 single point, 15 runs (6 atoms): from 10 s (72 k-points, spin-polarised) to 24 s (320 k-points, spin-polarised, light settings) on 4 vCPUs (AMD EPYC), summing to 4.0 min.", "Our DFT code, r²SCAN+rVV10 single point, 14 runs (12 atoms, spin-polarised, light settings): from 10 s (160 k-points) to 26 s (192 k-points) on 16 vCPUs (AMD EPYC), summing to 3.9 min.", "Our DFT code, r²SCAN+rVV10 relaxation, 14 runs: from 7 s (6 atoms, 320 k-points, 2 steps) to 2.2 min (12 atoms, 192 k-points, spin-polarised, 12 steps) on 16 vCPUs (AMD EPYC), summing to 9.0 min.", "Our DFT code, r²SCAN+rVV10 relaxation (6 atoms, 189 k-points, 4 steps): 15 s on 4 vCPUs (AMD EPYC).", "Our DFT code, r²SCAN+rVV10 single point with band energies (6 atoms, 720 k-points, bands at 334 k-points, spin-polarised): 42 s on 16 vCPUs (AMD EPYC).", "Our DFT code, r²SCAN+rVV10 single point with density of states (6 atoms, 216 k-points, 1,728-point k-mesh for the density of states, spin-polarised): 16 s on 16 vCPUs (AMD EPYC).", "Our DFT code, r²SCAN+rVV10+SOC single point with density of states (6 atoms, 216 k-points, 1,728-point k-mesh for the density of states): 3.6 min on 16 vCPUs (AMD EPYC).", "Together these used 5.0 vCPU-hours."]}}